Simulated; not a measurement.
{"material": "amorphous SiO₂/largely crystalline HfO₂ with an oxide layer of 75% Sr and 25% Ge", "family": "dipole layers between amorphous silica and largely crystalline hafnia", "design": {"dopant": "Ge", "codopant": "Sr", "share": 75}, "added_cations_1e14_per_cm2": {"Ge": 1.81, "Sr": 5.44}, "method": "Learned potentials made this structure. NEP89 quenched the two films, and PET-MAD relaxed them, and then, with every mass set to 25 u, melted the middle of the stack at 5000 K, held it at 3200 K for 4.5 ps, cooled it to 1400 K in 9 ps and then to 100 K, and relaxed it. r²SCAN at 500 eV (PAW, Γ point, dipole correction) then relaxed it for up to 12 steps, towards 0.12 eV/Å. Atoms tagged 0 stayed where the potentials put them, and those tagged 2 moved as one body. The undoped stacks' and crystalline oxides' values were calculated beforehand in the DFT code, with the same PAW files. A threshold shift is the vacuum step of a blank, which is the same stack with a layer of HfO₂, less this stack's.", "check_against_measurements": "This method missed its check: for six elements, differences between mean shifts were 0.32 V off, where 0.25 was allowed and predicting no change gives 0.44. That supports a large change's direction, and not its size. The other quantities are unchecked. No measured shift was compared for Ge. Measured with Sr alone, in other stacks: the most negative of five caps of unknown dose (Kirsch et al., Applied Physics Letters, 2008), whose shifts were 0.25 to 0.6 V in size (Sivasubramani et al., VLSI Symposium 2007).", "limits": "There is no silicon channel, gate metal or fixed charge, and the layer was put at the interface by hand. The potentials have no explicit long-range electrostatics. PET-MAD's energies favour large dipoles more than r²SCAN's do, so it probably exaggerates differences between layers. The slab's free faces can set its gap. The melt's height is fixed by an assumed volume for each oxide, which the added thickness mostly repeats.", "note": "This is one small glass. Its step scatters from glass to glass by 0.6 to 1.2 V, depending on the layer, so only the mean of many is a prediction. A state's shares are as the DFT code divides it among the atoms, and another division would give other shares.", "zero_of_the_shifts": "The blank only adds HfO₂ to HfO₂, which should shift nothing, yet its vacuum step lies 0.26 ± 0.05 V from that of the stack with no layer, for an unknown cause. So the zero of these shifts is unsure by about that much, and those from the blank were mostly more negative than the measured ones.", "threshold_shift_of_all_cells_V": {"mean": -0.923, "standard_error": 0.083, "cells": 128, "mean_from_the_stack_with_no_layer": -0.659}, "r2SCAN": {"vacuum_step_hafnia_less_silica_eV": -0.544, "slab_gap_eV": 3.769, "highest_filled_state_shares": {"O": 0.95, "Si": 0.0, "Hf": 0.05, "Sr": 0.0, "Ge": 0.0}, "lowest_empty_state_shares": {"O": 0.56, "Si": 0.04, "Hf": 0.18, "Sr": 0.14, "Ge": 0.08}, "threshold_shift_V": -1.136, "largest_force_left_eV_per_angstrom": 0.073, "dopants": {"Ge": {"effective_coordination_number": 3.94, "oxygen_bond_angstrom": 1.751, "share_of_its_oxygens_on_Si": 0.62, "share_of_its_oxygens_on_Hf": 0.12}, "Sr": {"effective_coordination_number": 4.92, "oxygen_bond_angstrom": 2.515, "share_of_its_oxygens_on_Si": 0.42, "share_of_its_oxygens_on_Hf": 0.5}}, "Si_O_Si_bridges": 42, "oxygens_on_one_Si": 12, "O_O_bonds": 0}, "structure_from_the_learned_potentials": {"cell_angstrom": [10.5, 10.5, 29.0], "elements": "O O Si O O Si O Si Si O O O Si O O O O O O O O O O Si O O O O O Si Si O Si Si O O O O Si O O O O Si Si O Si Si Si O O Si Si O Si O O O Si O O O Si O Si O O Si O O O Si O O Hf O O O Hf O Hf O O O O O O Hf O O Hf O O O O O Hf O Hf O Hf O Hf O Hf Hf O Hf Hf Hf O Hf O O Hf O O Hf O Hf O Hf O O O O O O O O Hf Hf O Hf O O O O Hf O Hf O O O Sr Sr Sr O O O O Sr Sr O Ge Sr O O O Ge O O", "tags": "101110010000011110111100011001100101111000100010100000101101001000011010121221211211122112111121122211222212222121212122112212211112111222211212111111111111111111", "positions_angstrom": [[6.966, 7.514, 11.503], [4.267, 9.809, 8.686], [1.775, 1.639, 11.398], [10.025, 3.807, 13.493], [2.721, 2.523, 12.274], [1.011, 0.326, 6.639], [6.202, 9.382, 6.765], [7.969, 0.29, 11.794], [4.406, 6.244, 7.107], [1.91, 1.123, 5.537], [3.037, 5.492, 7.498], [6.726, 3.792, 5.078], [10.164, 8.204, 6.526], [1.236, 6.519, 9.73], [0.64, 4.903, 11.537], [1.362, 8.36, 12.902], [8.713, 3.79, 11.202], [7.624, 4.59, 7.496], [2.131, 9.069, 10.257], [7.65, 3.103, 14.446], [1.283, 0.234, 12.159], [2.632, 1.079, 10.081], [8.337, 10.475, 7.756], [10.288, 6.881, 9.067], [7.386, 8.302, 8.804], [1.837, 4.003, 9.241], [8.377, 9.632, 10.746], [5.408, 3.419, 7.359], [9.9, 5.67, 8.061], [2.173, 9.319, 11.883], [6.282, 6.967, 12.883], [10.489, 1.35, 7.344], [3.357, 1.663, 6.064], [1.802, 5.149, 10.389], [8.288, 2.269, 6.424], [9.6, 4.052, 16.12], [5.465, 4.334, 15.761], [3.25, 5.167, 11.103], [7.93, 8.133, 10.333], [9.252, 4.658, 5.574], [2.946, 2.609, 7.345], [0.332, 9.541, 5.913], [6.684, 10.239, 12.607], [2.288, 4.052, 7.673], [7.985, 3.82, 6.106], [8.599, 2.178, 9.06], [7.8, 2.846, 10.273], [4.647, 9.438, 7.145], [2.742, 10.173, 9.231], [0.233, 6.815, 5.891], [1.908, 10.267, 7.863], [6.268, 4.406, 8.349], [8.918, 1.454, 7.662], [4.84, 5.424, 5.742], [9.275, 3.109, 14.826], [10.433, 8.205, 8.14], [3.666, 9.598, 12.34], [6.535, 3.754, 9.79], [7.622, 9.087, 7.419], [9.206, 7.127, 10.248], [4.16, 0.255, 6.292], [5.475, 5.844, 8.316], [10.18, 3.634, 11.872], [4.175, 7.852, 6.898], [10.364, 5.351, 6.529], [8.543, 8.26, 6.366], [1.026, 4.237, 6.672], [3.89, 5.073, 12.62], [4.768, 6.476, 12.643], [4.233, 2.712, 5.148], [7.201, 1.592, 11.113], [5.255, 3.833, 5.763], [1.672, 10.438, 15.191], [6.759, 0.731, 23.862], [6.77, 2.32, 19.923], [6.762, 4.23, 23.872], [1.508, 0.729, 23.863], [7.497, 0.38, 18.002], [2.803, 9.471, 23.494], [9.524, 9.042, 14.947], [9.23, 7.358, 19.028], [9.529, 2.479, 22.103], [5.463, 0.754, 20.17], [0.348, 4.163, 20.18], [4.868, 0.161, 14.611], [9.2, 7.731, 23.915], [6.807, 5.977, 21.91], [9.844, 4.138, 18.175], [5.764, 4.0, 20.207], [6.804, 9.48, 21.905], [1.852, 5.68, 19.885], [8.002, 0.809, 20.481], [5.354, 8.168, 20.204], [0.371, 7.315, 20.135], [6.808, 2.487, 21.908], [2.414, 9.319, 17.557], [9.405, 0.893, 19.035], [1.556, 5.975, 21.91], [2.806, 2.474, 23.496], [6.76, 7.732, 23.864], [6.839, 9.646, 19.58], [8.517, 5.508, 18.793], [8.055, 9.477, 23.489], [4.276, 9.473, 22.103], [0.142, 0.728, 22.389], [8.056, 2.477, 23.493], [8.958, 9.309, 19.45], [8.056, 5.978, 23.495], [2.804, 5.972, 23.498], [0.141, 7.728, 22.389], [3.949, 7.725, 23.92], [1.734, 0.733, 17.04], [3.954, 4.223, 23.922], [10.171, 0.03, 17.334], [5.39, 7.725, 22.392], [2.944, 7.23, 18.984], [4.278, 5.975, 22.11], [8.604, 9.381, 16.794], [1.507, 7.724, 23.865], [0.145, 4.228, 22.393], [2.944, 4.063, 19.582], [3.685, 9.349, 19.283], [9.2, 0.725, 23.914], [9.527, 9.479, 22.097], [8.436, 2.772, 18.76], [3.948, 0.72, 23.916], [1.558, 2.484, 21.909], [7.403, 8.054, 18.079], [0.961, 5.544, 18.014], [2.789, 0.761, 19.124], [0.017, 10.461, 14.07], [5.395, 4.227, 22.397], [2.112, 6.878, 15.746], [1.842, 2.384, 19.841], [5.101, 9.667, 18.097], [4.28, 2.477, 22.109], [1.554, 9.476, 21.906], [9.204, 4.226, 23.916], [5.39, 0.725, 22.39], [10.015, 7.771, 17.274], [1.518, 7.51, 17.424], [1.511, 4.227, 23.871], [0.367, 0.946, 20.341], [9.528, 5.978, 22.106], [3.019, 4.325, 15.966], [3.358, 8.694, 14.588], [0.576, 6.323, 13.825], [5.102, 3.926, 12.977], [6.102, 8.066, 14.093], [7.296, 10.285, 15.553], [0.334, 2.356, 11.142], [5.444, 1.198, 16.707], [5.992, 6.078, 19.102], [2.753, 5.135, 13.724], [6.323, 9.8, 14.248], [4.734, 1.351, 12.328], [3.102, 2.022, 16.585], [9.969, 1.673, 15.026], [0.632, 2.36, 18.152], [6.343, 4.313, 14.289], [9.17, 0.691, 12.707], [7.142, 5.743, 13.564]]}, "structure_after_r2SCAN": {"cell_angstrom": [10.5, 10.5, 29.0], "elements": "O O Si O O Si O Si Si O O O Si O O O O O O O O O O Si O O O O O Si Si O Si Si O O O O Si O O O O Si Si O Si Si Si O O Si Si O Si O O O Si O O O Si O Si O O Si O O O Si O O Hf O O O Hf O Hf O O O O O O Hf O O Hf O O O O O Hf O Hf O Hf O Hf O Hf Hf O Hf Hf Hf O Hf O O Hf O O Hf O Hf O Hf O O O O O O O O Hf Hf O Hf O O O O Hf O Hf O O O Sr Sr Sr O O O O Sr Sr O Ge Sr O O O Ge O O", "tags": "101110010000011110111100011001100101111000100010100000101101001000011010121221211211122112111121122211222212222121212122112212211112111222211212111111111111111111", "positions_angstrom": [[6.956, 7.527, 11.452], [4.267, 9.809, 8.686], [1.822, 1.608, 11.378], [10.047, 3.773, 13.446], [2.778, 2.47, 12.263], [1.011, 0.326, 6.639], [6.202, 9.382, 6.765], [8.04, 0.288, 11.772], [4.406, 6.244, 7.107], [1.91, 1.123, 5.537], [3.037, 5.492, 7.498], [6.726, 3.792, 5.078], [10.164, 8.204, 6.526], [1.246, 6.514, 9.716], [0.67, 4.901, 11.531], [1.58, 8.245, 12.826], [8.758, 3.8, 11.159], [7.624, 4.59, 7.496], [2.168, 9.043, 10.212], [7.714, 3.158, 14.581], [1.335, 0.179, 12.113], [2.621, 1.085, 10.029], [8.337, 10.475, 7.756], [10.288, 6.881, 9.067], [7.386, 8.302, 8.804], [1.875, 4.011, 9.247], [8.43, 9.638, 10.705], [5.408, 3.419, 7.359], [9.9, 5.67, 8.061], [2.273, 9.285, 11.83], [6.326, 6.938, 12.832], [10.489, 1.35, 7.344], [3.357, 1.663, 6.064], [1.832, 5.158, 10.401], [8.288, 2.269, 6.424], [9.872, 4.116, 16.019], [5.671, 4.653, 15.837], [3.269, 5.146, 11.147], [7.946, 8.145, 10.318], [9.252, 4.658, 5.574], [2.946, 2.609, 7.345], [0.332, 9.541, 5.913], [6.781, 10.196, 12.586], [2.288, 4.052, 7.673], [7.985, 3.82, 6.106], [8.599, 2.178, 9.06], [7.812, 2.854, 10.274], [4.647, 9.438, 7.145], [2.753, 10.175, 9.22], [0.233, 6.815, 5.891], [1.908, 10.267, 7.863], [6.268, 4.406, 8.349], [8.918, 1.454, 7.662], [4.84, 5.424, 5.742], [9.373, 3.133, 14.818], [10.433, 8.205, 8.14], [3.762, 9.666, 12.234], [6.542, 3.756, 9.791], [7.622, 9.087, 7.419], [9.209, 7.123, 10.242], [4.16, 0.255, 6.292], [5.475, 5.844, 8.316], [10.219, 3.627, 11.84], [4.175, 7.852, 6.898], [10.364, 5.351, 6.529], [8.543, 8.26, 6.366], [1.026, 4.237, 6.672], [3.917, 5.037, 12.671], [4.803, 6.442, 12.661], [4.233, 2.712, 5.148], [7.245, 1.6, 11.132], [5.255, 3.833, 5.763], [1.916, 10.582, 14.995], [7.284, 0.772, 23.666], [7.279, 2.368, 19.745], [7.287, 4.272, 23.676], [2.032, 0.77, 23.667], [7.965, 0.409, 17.839], [3.328, 9.512, 23.298], [9.862, 8.989, 14.846], [9.615, 7.35, 18.964], [10.054, 2.52, 21.907], [5.966, 0.802, 19.986], [0.858, 4.192, 20.004], [5.092, 0.115, 14.64], [9.725, 7.772, 23.719], [7.332, 6.018, 21.715], [10.299, 4.173, 18.041], [6.28, 4.049, 19.997], [7.328, 9.522, 21.709], [2.362, 5.676, 19.694], [8.5, 0.837, 20.314], [5.827, 8.18, 20.027], [0.892, 7.336, 19.85], [7.333, 2.528, 21.713], [2.878, 9.344, 17.354], [9.887, 0.907, 18.867], [2.08, 6.016, 21.715], [3.33, 2.516, 23.301], [7.284, 7.773, 23.668], [7.285, 9.679, 19.439], [8.947, 5.504, 18.632], [8.58, 9.518, 23.293], [4.8, 9.514, 21.907], [0.666, 0.77, 22.193], [8.581, 2.518, 23.297], [9.393, 9.322, 19.26], [8.581, 6.019, 23.3], [3.329, 6.014, 23.302], [0.666, 7.769, 22.194], [4.474, 7.766, 23.725], [2.159, 0.742, 16.866], [4.478, 4.264, 23.727], [10.628, -0.014, 17.188], [5.915, 7.766, 22.197], [3.438, 7.237, 18.801], [4.803, 6.016, 21.914], [8.985, 9.351, 16.719], [2.032, 7.766, 23.67], [0.669, 4.269, 22.197], [3.439, 4.076, 19.291], [4.157, 9.338, 19.108], [9.725, 0.766, 23.718], [10.052, 9.52, 21.902], [8.95, 2.779, 18.608], [4.473, 0.761, 23.72], [2.083, 2.526, 21.714], [7.808, 8.052, 17.953], [1.46, 5.519, 17.821], [3.287, 0.755, 18.989], [0.164, 10.544, 14.024], [5.92, 4.268, 22.201], [2.365, 6.969, 15.669], [2.351, 2.388, 19.643], [5.57, 9.68, 17.943], [4.805, 2.518, 21.914], [2.079, 9.517, 21.711], [9.728, 4.267, 23.721], [5.914, 0.766, 22.195], [10.365, 7.718, 17.188], [1.873, 7.581, 17.371], [2.036, 4.269, 23.675], [0.87, 0.984, 20.144], [10.053, 6.019, 21.911], [3.234, 4.381, 16.091], [3.542, 8.699, 14.476], [0.69, 6.34, 13.932], [5.157, 3.92, 13.083], [6.188, 8.015, 14.058], [7.594, 10.15, 15.463], [0.385, 2.341, 11.138], [5.848, 1.209, 16.636], [6.33, 6.086, 18.728], [2.798, 5.054, 13.784], [6.515, 9.726, 14.235], [4.815, 1.359, 12.46], [3.53, 2.03, 16.436], [9.97, 1.66, 15.027], [1.12, 2.387, 17.948], [6.441, 4.401, 14.327], [9.254, 0.688, 12.669], [7.241, 5.726, 13.445]]}, "run_times": ["melt and quench of 2 cells with the learned potential PET-MAD, 64 runs (162 atoms): 2,434 to 6,188 s each on 4 vCPUs (AMD EPYC, Intel Xeon).", "r²SCAN relaxation, 128 runs (162 atoms): 106 to 1,242 s each on 16 vCPUs (AMD EPYC, Intel Xeon).", "HSE06 single point, 4 runs (162 atoms): 413 to 866 s each on 16 vCPUs (AMD EPYC, Intel Xeon)."]}